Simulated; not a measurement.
{"formula": "Nb4W3Rh", "space_group": "Pmmm", "property": "optical response and colour of a metal", "method": {"name": "r²SCAN", "program": "dft", "known_error": "In our tests on 21 metals, its reflectance near 633 nm missed the measured one by 4 percentage points in the median, but by 19 to 28 in copper, TiN and AuAl₂, and in an earlier test by 38 in VN."}, "notes": ["The spectrum is that of independent particles, without local fields or spin–orbit coupling. The free electrons' damping isn't calculated, but taken as 0.1 eV. The transitions between bands are smeared by 0.1 eV, and their lifetimes, which would smooth peaks and dips, are left out.", "A reflectance is a flat surface's at normal incidence, and the colour is that of its mirror reflection in daylight. They and ε are means over polarisations. The film is free-standing and has that mean ε, and the sunlight is AM1.5G. The sphere is far smaller than the wavelength, and a value for a range is a mean over photon energy.", "The lowest plasmon is taken as the first energy at which ε₁ rises through zero with an ε₂ under 2, or under 5 if that zero is sharp. The strongest peak of energy loss can lie far higher. Over 8 eV ε₁ often grazes zero, so the plasmon can be many eV wide, and another zero could have counted. Its energy hasn't been tested against measurement."], "structure": {"cell": {"a": 3.23, "b": 4.559, "c": 9.039}, "sites": [["Nb", "1a", 0, 0, 0], ["Nb", "1c", 0, 0, 0.5], ["Nb", "2r", 0, 0.5, 0.2503], ["W", "1f", 0.5, 0.5, 0], ["W", "2s", 0.5, 0, 0.2542], ["Rh", "1h", 0.5, 0.5, 0.5]], "relaxed_in": "r²SCAN", "starting_structure": "a calculated one from the Alexandria database"}, "values": {"unscreened_plasma_energy_of_free_electrons_eV": 5.05, "least_unscreened_plasma_energy_over_polarisations_eV": 4.9, "polarisation_of_plasmon_and_onset": "none, as they are those of the mean ε", "lowest_plasmon_eV": 14.48, "interband_onset_eV": null, "reflectance_percent": {"450 nm": 55, "550 nm": 64, "633 nm": 68, "650 nm": 69}, "permittivity_at_633_nm": {"ε1": -12, "ε2": 30}, "interband_ε2": {"0.5 eV": 101, "0.75 eV": 64, "1 eV": 58, "1.25 eV": 55, "1.5 eV": 50, "2 eV": 28, "3 eV": 18, "5 eV": 20}, "plasmonic_quality_−ε1/ε2_at_633_nm": 0.41, "colour_CIELAB": {"L*": 84, "a*": 1, "b*": 7, "C*": 7}, "sunlight_absorbed_by_an_opaque_piece_percent": 33, "daylight_through_a_10_nm_film_percent": 17, "width_of_hyperbolic_range_eV": 0.0, "absorption_of_a_small_sphere_in_water_um2_per_um3": {"400 to 700 nm": 12, "700 to 1350 nm": 2.7}, "mean_interband_ε2_from_800_to_2500_nm": 62}, "ground_state": {"method": "r²SCAN", "program": "dft", "energy_above_hull_meV_per_atom": 58, "magnetic_order": "none"}, "notes_on_the_results": {"notes": ["The free electrons' plasma energy is 5.05 eV (5.3 along a, 4.9 along b and 4.9 along c). The mean ε₁ first rises through zero at 3.63 eV, but with an ε₂ of 16 that is too damped to count as a plasmon. The lowest zero that is sharp, or has little loss, is the plasmon at 14.48 eV.", "Up to 8 eV, the mean ε₂ of the transitions between bands has a local peak of 20 at 4.9 eV. It is already over 1 at 0.3 eV, the lowest energy that is looked at, so no onset is given. A clear window, in which it stays under 1 just above the plasmon, is looked for only where the plasmon lies under 5 eV.", "At 633 nm, depending on the polarisation, it reflects 70% along a, 67% along b and 66% along c, a contrast of 3 points by the unrounded values.", "The absorption of a small sphere of it in water has no strong, clear peak between 0.5 and 5 eV, but rises to 27 μm² per μm³ by 5 eV. The sphere's plasmon needs ε₁ near −3.5 and a small ε₂.", "From 2.84 eV to 3.44 eV, ε₁ is negative for one polarisation and positive for another, and that is the widest of several such stretches. But to count as hyperbolic it has to be larger in size than ε₂ in both, and no such range is 0.05 eV wide. Within that stretch it comes nearest at 3.32 eV, where ε is −1.2 + 17i along a, 0.48 + 19i along b and −0.11 + 18i along c."]}, "run_times": {"this_property": ["r²SCAN single point with independent-particle optics (8 atoms, 440 k-points, 220-point k-mesh for the optics, 139 bands, k·p interpolation between the k-points): 2.1 min on 4 vCPUs (AMD EPYC)."]}}